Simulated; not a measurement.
{"step": "Ti(NH3)(Cp)* → Ti(Cp)* + NH3*", "abbreviations": {"Cp": "cyclopentadienyl, C5H5"}, "face": "TiN(100)", "about": "Part of a network of reactions for the thermal atomic layer deposition of TiN on itself. The slab was cut from the crystal at rev-vdW-DF2's lattice (a = 4.230 Å), and is 6.4 Å thick, with its lowest 50% of atoms held and N and Ti outermost. In rev-vdW-DF2 it had the lowest surface energy of 6 endings with the film's own formula, of 6 low-index faces that aren't polar, each in its smallest cell. In rev-vdW-DF2's tests of this slab with Cl, CO and an adatom, a finer k-mesh than the energies' moved an energy of adsorption by up to 0.03 eV (1.4%), a wider cell (where the site was the same) by 0.010 eV (0.5%), and more held layers by 0.12 eV (6.2%), where the percentages are of those energies' mean size. Its low work function can bring the program's warning of density in the vacuum, but 7.5 Å more vacuum moved the energies of NH₃, NH₂ and Br by under 0.001 eV (0.1% of their binding). Vibrations are taken on a rigid slab, so by the reduced mass the stretch of a bond to one of its N, other than H's, can be a quarter or more too low.", "method": "Plane-wave PAW DFT in our DFT code. rev-vdW-DF2 made the structures and vibrations, from starts that learned potentials proposed, and r²SCAN+rVV10, optB88-vdW and RPBE are single points on those structures. optB88-vdW is close kin to rev-vdW-DF2, so their agreement shows little, and RPBE has no dispersion, so it binds large fragments too weakly. A star marks what is adsorbed. Each fragment is alone in its cell on a clean face, where a film that grows is crowded and rough. Energies are electronic, with no zero-point energy unless they say so. The slab is Ti48N48, with its lowest 48 atoms held, in a cell of 1.07 nm² by 25 Å, with a dipole correction. Its k-mesh is 2×2 shifted for structures and 3×3 for energies, which are extrapolated from a Gaussian smearing of 0.2 eV. Each energy had a search for lower electronic states. rev-vdW-DF2's also tested for a magnet, and the other methods have spin only where it found one. Wavenumbers are with the slab held still, so by the reduced mass the stretch of a bond to one of its atoms is too low, by up to about half where that atom is much the lighter. Reactants and products are each at their lowest found, and apart, from runs that aren't among those timed here. Atoms count as bonded within 1.22 times the sum of their covalent radii plus 0.1 Å, and hollows of different stacking aren't told apart.", "search": "The learned potential PET-MAD began 18 scans and 40 guesses with the bonds half made, and refined the lowest, which it also tried at 24 other places. Another learned potential climbed from 32 copies of the lowest tops. DFT tried 3 of the lowest paths, and a lower one may exist. Moves between sites and conformers are taken to be faster than the step. One calculator jumped between all these structures, which is the likely cause of any warning on its trajectory's energy.", "known_errors": ["Against 15 barriers of small molecules on Ru, Rh, Ir and NiAl, derived from measurements (three are those of functionals that match molecular beams, one of them RPBE), the mean absolute error was 0.41 eV (46% of the mean size) in rev-vdW-DF2, 0.50 (55%) in r²SCAN+rVV10, 0.35 (39%) in optB88-vdW and 0.16 (18%) in RPBE. On average rev-vdW-DF2 put the 7 from the gas 0.56 eV (77%) too low, the 5 splittings on the surface 0.29 eV (31%) too low and the 3 recombinations 0.28 eV (22%) too high. In rev-vdW-DF2, 29 differences between them of over 0.2 eV (0.87 on average) were 58% off, and 86% had the right sign. So rev-vdW-DF2 missed our pass mark (0.2 eV and 25%, with differences under 50% off and 85% right in sign). RPBE met it. Trends between faces are barely tested. No measured case had a halogen, a precursor or a large ligand, or was on Mo or a silicide.", "In all 26 whole reactions that were checked against tabulated enthalpies (of metal halides, carbonyls and RuO₄), all four methods put the way from the gaseous precursor to the film too far uphill, by a mean 1.6 to 1.9 eV a molecule (47% to 57% of the mean size). Their spread doesn't show this error, and how it's shared among the steps is unknown.", "A random 162 steps were searched again on PET-MAD alone, about three times as hard and from another seed. In rev-vdW-DF2 its top was over 0.1 eV lower (about 14% of a typical barrier) in 24, and that much higher in 11. Only 10 of the lower ones were converged saddles that lead to the products, and those were at most 0.5 eV lower.", "As a test of the program alone, VASP made r²SCAN+rVV10 single points on the same structures for 1099 steps of smaller fragments without spin. Its barriers differed from our DFT code's by a mean 0.004 eV (0.6% of their mean size), and by at most 0.03."], "outcome": "The top is a saddle that was converged on DFT's forces, with a negative curvature along its mode. DFT relaxations from its two sides gave the structures before and after it. Those could stop at 0.05 eV/Å, so either may be a shelf and no true minimum.", "top_above_the_reactants_eV": {"rev-vdW-DF2": 0.5, "r²SCAN+rVV10": 0.4, "optB88-vdW": 0.46, "RPBE": 0.24, "range": "0.26 eV, 65% of their mean size (0.10 eV without RPBE)"}, "reaction_energy_eV": {"rev-vdW-DF2": 0.24, "r²SCAN+rVV10": 0.08, "optB88-vdW": 0.2, "RPBE": -0.22, "range": "0.46 eV, 249% of their mean size (0.16 eV without RPBE)", "signs": "differ, but only by RPBE's"}, "rates": {"about": "By transition-state theory, at kT/h over the highest in free energy of the top and the two sides, with no tunnelling, diffusion or count of equivalent paths. Where two fragments meet, a constant is per site, and is to be multiplied by both coverages. The adsorbate's atoms vibrate harmonically on a rigid slab, with imaginary modes and those under 50 cm⁻¹ raised to that, which understates the entropy of what is loosely bound.", "°C": [200, 300, 400], "forward": {"rev-vdW-DF2_zero_point_change_to_the_top_eV": 0.0, "rev-vdW-DF2_prefactor_over_the_top_at_300_°C_per_s": "5.0e+12", "log10_rate_constant_per_s": {"rev-vdW-DF2": [7.3, 8.3, 9.0], "r²SCAN+rVV10": [8.4, 9.2, 9.8], "optB88-vdW": [7.8, 8.7, 9.3], "RPBE": [10.1, 10.6, 10.9], "range": [2.8, 2.3, 1.9], "range_without_RPBE": [1.1, 0.9, 0.8]}}, "backward": {"rev-vdW-DF2_zero_point_change_to_the_top_eV": -0.02, "rev-vdW-DF2_prefactor_over_the_top_at_300_°C_per_s": "7.0e+11", "log10_rate_constant_per_s": {"rev-vdW-DF2": [9.3, 9.7, 10.0], "r²SCAN+rVV10": [8.7, 9.2, 9.6], "optB88-vdW": [9.3, 9.8, 10.1], "RPBE": [7.1, 8.0, 8.5], "range": [2.2, 1.8, 1.6], "range_without_RPBE": [0.6, 0.6, 0.5]}}}, "in_rev-vdW-DF2": {"apart": {"Ti(NH3)(Cp)*": "Ti to 1 N and 4 Ti", "Ti(Cp)*": "Ti to 1 N and 4 Ti", "NH3*": "N to 1 Ti"}, "along_the_path": {"before": {"eV_against_the_top_on_the_structures_mesh": -0.49, "parting_Ti1–N12_Å": 2.25, "bonded": "Ti to 1 N and 4 Ti"}, "top": {"eV_against_the_top_on_the_structures_mesh": 0.0, "parting_Ti1–N12_Å": 3.17, "bonded": "Ti to 1 N and 3 Ti; N to 1 Ti"}, "after": {"eV_against_the_top_on_the_structures_mesh": -0.15, "parting_Ti1–N12_Å": 3.62, "bonded": "Ti to 2 N and 2 Ti; N to 1 Ti"}}, "at_the_top": {"bonds_to_the_slab_Å": {"Ti1–N(s)": [1.97], "Ti1–Ti(s)": [2.63, 2.72, 3.38], "N12–Ti(s)": [2.33]}, "own_bonds_Å": {"Ti1–C2": 2.34, "Ti1–C4": 2.38, "C2–C4": 1.43, "Ti1–C6": 2.41, "C4–C6": 1.42, "Ti1–C8": 2.39, "C6–C8": 1.42, "Ti1–C10": 2.35, "C2–C10": 1.43, "C8–C10": 1.42}, "bader_charge_e": 0.43, "bader_charges_e": {"Ti1": 1.13, "C2": -0.18, "C4": -0.14, "C6": -0.16, "C8": -0.17, "C10": -0.17, "N12": -1.09}, "work_function_eV": {"clean": 3.17, "with_it": 3.09}, "d_band_centre_of_the_bonded_atoms_when_clean_eV": 0.79, "moment_of_the_cell_μB": 1.28, "largest_move_of_a_slab_atom_Å": 0.16, "wavenumbers_cm-1": "19 44 54 83 101 141 161 169 185 270 284 335 376 457 495 590 592 734 749 754 816 824 840 851 993 996 1045 1049 1107 1111 1244 1341 1353 1411 1416 1574 1583 3112 3115 3129 3136 3143 3278 3388 3427", "structure_Å": "Ti1 0.00 0.00 1.85; C2 -1.79 -0.48 3.27; H3 -2.70 -0.96 2.91; C4 -1.57 0.92 3.38; H5 -2.25 1.70 3.04; C6 -0.29 1.13 3.96; H7 0.16 2.10 4.17; C8 0.28 -0.14 4.22; H9 1.25 -0.32 4.69; C10 -0.64 -1.14 3.80; H11 -0.50 -2.22 3.87; N12 3.14 0.12 2.27; H13 2.97 -0.76 2.76; H14 2.63 0.86 2.77; H15 4.14 0.33 2.33; Ti(s) 0.35 1.84 -0.13; Ti(s) -1.47 -0.88 -0.14; Ti(s) 1.15 -2.50 -0.11; N(s) 0.70 -0.35 0.05; Ti(s) 2.86 0.06 -0.04"}}, "doubts": ["Some of these results are doubtful; see the notes after them."], "notes_on_the_results": {"doubts": ["On a rigid slab the saddle has no imaginary mode, so its lowest one is left out of the rates."]}, "run_times": ["a search for a fragment's poses with the learned potential PET-MAD (111 atoms): 805 s on 16 vCPUs (AMD EPYC).", "a search for a step's saddles with the learned potential PET-MAD (111 atoms): 1,695 s on 16 vCPUs (AMD EPYC).", "rev-vdW-DF2 search for a saddle and its ends in our DFT code, with the learned potential PET-MAD choosing the steps, 2 runs (111 atoms): 1,479 to 1,777 s each on 16 vCPUs (AMD EPYC, Intel Xeon).", "rev-vdW-DF2 relaxation of a slab in our DFT code (96 atoms): 72 s on 16 vCPUs (Intel Xeon).", "rev-vdW-DF2 single point on a slab in our DFT code, with a search for lower electronic states, 2 runs (96 atoms): 53 to 339 s each on 16 vCPUs (AMD EPYC, Intel Xeon).", "r²SCAN+rVV10 single point on a slab in our DFT code, with a search for lower electronic states (96 atoms): 141 s on 16 vCPUs (AMD EPYC).", "optB88-vdW single point on a slab in our DFT code, with a search for lower electronic states (96 atoms): 53 s on 16 vCPUs (AMD EPYC).", "RPBE single point on a slab in our DFT code, with a search for lower electronic states (96 atoms): 125 s on 16 vCPUs (Intel Xeon).", "searches for saddles and their ends with a learned potential, and not DFT (111 atoms): 25 s on one shared H100.", "rev-vdW-DF2 single point on a slab in our DFT code, with a search for lower electronic states (111 atoms): 408 s on 32 vCPUs (Intel Xeon).", "r²SCAN+rVV10 single point on a slab in our DFT code, with a search for lower electronic states (111 atoms): 524 s on 32 vCPUs (Intel Xeon).", "optB88-vdW single point on a slab in our DFT code, with a search for lower electronic states (111 atoms): 635 s on 32 vCPUs (Intel Xeon).", "RPBE single point on a slab in our DFT code, with a search for lower electronic states (111 atoms): 318 s on 32 vCPUs (Intel Xeon).", "rev-vdW-DF2 force constants of an adsorbate by finite differences in our DFT code, 3 runs (111 atoms): 771 to 997 s each on 16 vCPUs (AMD EPYC)."]}